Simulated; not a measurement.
{"formula": "GdScO2", "space_group": "R-3m", "property": "altermagnetism and spin splitting", "method": {"name": "r²SCAN", "program": "dft", "known_error": "Its classing of a given order agreed with a second analysis for all 137 antiferromagnets in our tests, so it is as sure as the calculated order and structure."}, "notes": ["The remaining notes are on the crystal's structure and ground state.", "r²SCAN can choose the wrong magnetic order, or give one to a crystal that really has none."], "caution": "The crystal's structure or ground state is in some doubt; see the notes after the results.", "structure": {"cell": {"a": 3.629, "c": 18.304}, "sites": [["Gd", "3a", 0, 0, 0], ["Sc", "3b", 0, 0, 0.5], ["O", "6c", 0, 0, 0.3902]], "relaxed_in": "r²SCAN", "starting_structure": "a calculated one from the Alexandria database"}, "values": {"is_altermagnet": false, "largest_spin_moment_within_a_sphere_μB": 6.89}, "ground_state": {"method": "r²SCAN", "program": "dft", "energy_above_hull_meV_per_atom": 101, "magnetic_order": "antiferromagnetic"}, "notes_on_the_results": {"notes": ["In the calculated order, spins are parallel out to 6.28 Å, and opposed in all of the Gd–Gd pairs at 6.45 Å and in none at 7.26 Å. The real crystal's pattern can be another.", "It isn't an altermagnet, since a translation takes one spin's atoms to the other's, which makes the two spins' bands the same at every k-point. None of the orders that were searched is one.", "The remaining notes are on the crystal's structure and ground state.", "In r²SCAN, a gap as narrow as this crystal's is often half the real one, or less."]}}